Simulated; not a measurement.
{"formula": "RhSb3S8", "space_group": "R-3m", "property": "one free layer's structure and bands, and the energy to peel it off the crystal", "method": {"name": "r²SCAN+rVV10", "program": "dft", "known_error": "In our tests its exfoliation energies lay within the wide scatter of measurements for three crystals and 35% under the one measurement for a fourth, and of gapless layers only graphene has been compared, whose work function it put 0.3 eV too low."}, "notes": ["The layer's values leave out spin–orbit coupling.", "The shortest contact between the crystal's layers is S–S.", "The layer was relaxed with about 14 Å of vacuum between its images, keeping its symmetry, and wasn't tested for distortions or unstable vibrations. Its cell is converged to about 0.3% by its stress, with any steps made between relaxations in fixed cells.", "The space group and the ground state are the bulk crystal's, as are the sizes of the errors in the later notes, though their warnings about the method hold for the layer too."], "structure": {"free_layer": {"layer_group_in_its_standard_setting": "p-3m1", "cell": {"a": 7.23, "b": 7.23, "gamma": 120.0}, "columns": ["element", "x", "y", "height_Å"], "atoms": [["Rh", 0.0, 0.0, 0.0], ["Sb", 0.0, 0.5, 0.0], ["Sb", 0.5, 0.0, 0.0], ["Sb", 0.5, 0.5, 0.0], ["S", 0.3333, 0.6667, -1.558], ["S", 0.3083, 0.1542, -1.409], ["S", 0.8458, 0.1542, -1.409], ["S", 0.8458, 0.6917, -1.409], ["S", 0.1542, 0.3083, 1.409], ["S", 0.1542, 0.8458, 1.409], ["S", 0.6917, 0.8458, 1.409], ["S", 0.6667, 0.3333, 1.558]], "relaxed_in": "r²SCAN+rVV10"}, "bulk_crystal": {"cell": {"a": 7.248, "c": 17.381}, "sites": [["Rh", "3a", 0, 0, 0], ["Sb", "9e", 0.5, 0, 0], ["S", "6c", 0, 0, 0.2437], ["S", "18h", 0.1544, 0.8456, 0.0812]], "relaxed_in": "r²SCAN+rVV10", "starting_structure": "a calculated one from the Alexandria database"}}, "values": {"exfoliation_energy_meV_per_Å2": 19.8, "exfoliation_energy_meV_per_atom": 75, "layer_band_gap_eV": 0.0, "layer_states_at_fermi_level_per_eV_per_atom": 0.45, "layer_work_function_eV": 5.24, "layer_magnetic_order": "none", "layer_thickness_between_outermost_nuclei_Å": 3.12, "layer_strain_when_freed_percent": -0.2, "layer_spacing_in_the_crystal_Å": 5.79, "shortest_contact_between_layers_Å": 3.43}, "ground_state": {"method": "r²SCAN+rVV10", "program": "dft", "energy_above_hull_meV_per_atom": 70, "magnetic_order": "none"}, "run_times": {"this_property": ["r²SCAN+rVV10 single point, 9 runs (12 atoms): from 12 s (64 k-points, spin-polarised, cell with vacuum) to 37 s (768 k-points) on 16 vCPUs (AMD EPYC), summing to 3.2 min.", "r²SCAN+rVV10 single point, 2 runs (12 atoms, 64 k-points, cell with vacuum): 17 s each on 4 vCPUs (AMD EPYC).", "r²SCAN+rVV10 relaxation in a fixed cell, 3 runs (12 atoms, 64 k-points, cell with vacuum, 4 steps): 10 s each on 16 vCPUs (AMD EPYC), summing to 30 s.", "r²SCAN+rVV10 single point with band energies (12 atoms, 64 k-points, bands at 54 k-points, cell with vacuum): 15 s on 16 vCPUs (AMD EPYC).", "Together these used 66 vCPU-minutes."]}}